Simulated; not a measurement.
{"formula": "Y11Mg9Ag4", "space_group": "Cmmm", "property": "magnetic ground state among collinear orders", "method": {"name": "r²SCAN", "program": "dft", "known_error": "On metals with no moment on V to Ni or in an f shell in our tests, it told rightly whether a magnet has a net moment or is an antiferromagnet in 4 of 7, gave moments to 7 of 18 that have no magnetic order, and made weak magnets' moments several times too large. Its competing phases and elements may have used any of our builds. Put on one zero, their energies agreed within 0.13 meV per atom in nine of ten, but about one magnetic run in fifty ended in another state."}, "notes": ["The moments are spins alone, and a site's is that within a sphere whose radius is about 0.4 of its atom's shortest bond.", "A label such as Y1 counts that element's sites, in the structure's order."], "caution": "Some of these results are doubtful; see the notes after them.", "values": {"magnetic_order": "antiferromagnetic", "kind_of_order_is_decided_in_this_method": false, "net_moment_μB_per_formula_unit": 0.0, "site_moments_μB": {"Y1": [0.16, -0.16], "Y3": [0.1, -0.1]}, "list_of_orders": [{"order": "the ground state's order (spins opposed in all of the Y1–Y1 pairs at 13.60 Å)", "energy_meV_per_magnetic_atom": -0.1}, {"order": "parallel spins", "energy_meV_per_magnetic_atom": 0}, {"order": "spins opposed in half of the Y1–Y1 pairs at 13.60 Å", "energy_meV_per_magnetic_atom": 0.1}, {"order": "no moments", "energy_meV_per_magnetic_atom": 5.8}]}, "structure": {"cell": {"a": 15.007, "b": 22.681, "c": 3.717}, "sites": [["Y", "2a", 0, 0, 0], ["Y", "4g", 0.2955, 0, 0], ["Y", "4i", 0, 0.159, 0], ["Y", "4i", 0, 0.365, 0], ["Y", "8p", 0.2428, 0.1712, 0], ["Mg", "2c", 0.5, 0, 0.5], ["Mg", "8q", 0.1066, 0.2597, 0.5], ["Mg", "8q", 0.1408, 0.0731, 0.5], ["Ag", "8q", 0.1485, 0.4015, 0.5]], "relaxed_in": "r²SCAN", "starting_structure": "a calculated one from the Alexandria database"}, "ground_state": {"method": "r²SCAN", "program": "dft", "energy_above_hull_meV_per_atom": 8}, "notes_on_the_results": {"notes": ["By their coarse meshes of k-points, the list's energies can be several meV off.", "The magnetic order is undecided, since the lowest states are too close to rank with confidence. One of them has a net moment of 0.8 μB per formula unit, and the values are for another. Spins are parallel out to 8.26 Å, and opposed in all of the Y3–Y3 pairs at 8.56 Å and in all at 9.33 Å. The spins form alternating (100) layers, 7.5 Å apart. DFT often gives a metal weak moments that the real one lacks, so this one's may not be real.", "This is the lowest state found from eight collinear starts. The list's distances and energies, per magnetic atom, are from rougher runs with fewer k-points, on the structure relaxed from parallel spins. With the full k-points, and relaxed only where that promised a gain, this state lies 0.6 meV per magnetic atom below parallel spins. Relaxing this order promised next to no gain, so its structure is the one to which the parallel start relaxed. The atoms that count as magnetic here are 3/11 of the Y."]}}